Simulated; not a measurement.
{"material": "amorphous Ta₀.₈Si₀.₂O₂.₄ on 4H-SiC", "family": "amorphous insulators on GaN and silicon carbide", "design": {"channel": "4H-SiC", "host": "Ta", "guest": "Si", "share": 0.2, "nitrogen": 0}, "what": "one periodic stack of amorphous Ta₀.₈Si₀.₂O₂.₄ and 4H-SiC(0001), with two interfaces", "formula": "Ta24C120H24O84Si126", "method": "Quenched from the melt with the learned potential PET-MAD, and partly relaxed in r²SCAN with the channel's inner planes held. The barriers use this stack's line-up, HSE06 edges for the channel, and dielectric-dependent PBE0 edges for the vibrating glass. The channel is two mirrored halves, whose backs are capped with hydrogen and face each other across a gap.", "check_against_measurements": {"summary": "Barriers for holes were compared with 18 photoemission values from three groups, mostly of simple oxides on GaN. A change of insulator within one group's values was 0.63 eV off, against 1.03 eV for predicting no change, but among the metal oxides alone it was hardly better than predicting no change. Barriers for electrons failed the same check (1.6 eV off, no better than no change), and oxynitrides, the interface's own dipole and the other properties are unchecked.", "properties": {"barrier for holes": {"bar": "missed, with an error in a change of 0.63 eV, where 0.5 was allowed and predicting no change gives 1.03", "least_change_taken_as_resolved": "0.65 eV"}}, "failed": {"barrier for electrons": "an error in a change of 1.63 eV, against a bar of 0.50 and 1.60 for predicting no change"}}, "known_limit": "Against 12 measured cases on GaN and SiC, ten of this method's conduction edges were within about 0.8 eV, as often high as low. MgO's was about 3 eV too low, and that of an oxide of Al and Ti 1.5 eV too high. So a change in the barrier for electrons between insulators was no better than predicting none.", "caveats": ["By our own rule, a cell is partly crystallised if its cations' strongest Bragg peak is over half a perfect crystal's. Glassy ones have 0.15 to 0.4 of it, and some lie between.", "The hybrid's gaps of these glasses can miss those of real films by about 2 eV either way. Silica's is 9.9 eV against a measured 8.9 (Afanas'ev and Stesmans, 2000), and MgO's barriers on GaN are 2.3 eV for holes and 0.1 for electrons, against a measured 1.2 and 2.8 (Supardan and colleagues, 2019)."], "quench_ps": 13.8, "partly_crystallised": false, "strongest_bragg_peak_of_the_cations": 0.347, "barriers_ev": {"electrons": 0.724, "holes": 2.192}, "r2scan_gap_at_one_k_point_ev": 2.884, "largest_force_left_ev_angstrom": 0.106, "structure_from_learned_potential": {"lattice_angstrom": [[9.228, 5.328, 0.0], [-9.228, 5.328, 0.0], [0.0, 0.0, 46.677]], "sites_fractional": [["Si", 0.0016, 0.505, 0.5881], ["Si", 0.1633, 0.8338, 0.5858], ["Si", 0.9943, 0.9993, 0.5854], ["Si", 0.1637, 0.334, 0.5851], ["Si", 0.3298, 0.6695, 0.5869], ["Si", 0.3235, 0.164, 0.5877], ["Si", 0.4927, 0.501, 0.5862], ["Si", 0.6632, 0.8406, 0.5883], ["Si", 0.5018, 0.0057, 0.5879], ["Si", 0.6631, 0.3405, 0.5894], ["Si", 0.8259, 0.6675, 0.5875], ["Si", 0.8329, 0.1721, 0.5859], ["C", 0.1645, 0.6694, 0.5732], ["C", 0.3319, 0.0025, 0.5744], ["C", 0.1624, 0.1663, 0.5727], ["C", 0.33, 0.5025, 0.5731], ["C", 0.4968, 0.8366, 0.574], ["C", 0.4933, 0.3321, 0.5748], ["C", 0.6612, 0.6699, 0.5742], ["C", 0.8304, 0.0024, 0.5732], ["C", 0.6652, 0.1744, 0.5742], ["C", 0.8315, 0.5024, 0.575], ["C", 0.9944, 0.8314, 0.5733], ["C", 0.9995, 0.3383, 0.5734], ["Si", 0.1662, 0.6671, 0.533], ["Si", 0.3336, 0.0008, 0.5334], ["Si", 0.1662, 0.1665, 0.5326], ["Si", 0.3332, 0.5008, 0.5328], ["Si", 0.4996, 0.834, 0.5335], ["Si", 0.4987, 0.3323, 0.5336], ["Si", 0.6658, 0.6677, 0.5334], ["Si", 0.8326, 0.0, 0.533], ["Si", 0.6662, 0.1687, 0.5336], ["Si", 0.833, 0.5, 0.5339], ["Si", 0.9984, 0.8321, 0.5329], ["Si", 0.9998, 0.3344, 0.533], ["C", 0.1667, 0.5, 0.5198], ["C", 0.3333, 0.8333, 0.5198], ["C", 0.1667, 1.0, 0.5198], ["C", 0.3333, 0.3333, 0.5198], ["C", 0.5, 0.6667, 0.5198], ["C", 0.5, 0.1667, 0.5198], ["C", 0.6667, 0.5, 0.5198], ["C", 0.8333, 0.8333, 0.5198], ["C", 0.6667, 1.0, 0.5198], ["C", 0.8333, 0.3333, 0.5198], ["C", 0.0, 0.6667, 0.5198], ["C", 0.0, 0.1667, 0.5198], ["Si", 0.1667, 0.5, 0.4792], ["Si", 0.3333, 0.8333, 0.4792], ["Si", 0.1667, 1.0, 0.4792], ["Si", 0.3333, 0.3333, 0.4792], ["Si", 0.5, 0.6667, 0.4792], ["Si", 0.5, 0.1667, 0.4792], ["Si", 0.6667, 0.5, 0.4792], ["Si", 0.8333, 0.8333, 0.4792], ["Si", 0.6667, 1.0, 0.4792], ["Si", 0.8333, 0.3333, 0.4792], ["Si", 0.0, 0.6667, 0.4792], ["Si", 0.0, 0.1667, 0.4792], ["C", 0.1667, 0.6667, 0.4657], ["C", 0.3333, 0.0, 0.4657], ["C", 0.1667, 0.1667, 0.4657], ["C", 0.3333, 0.5, 0.4657], ["C", 0.5, 0.8333, 0.4657], ["C", 0.5, 0.3333, 0.4657], ["C", 0.6667, 0.6667, 0.4657], ["C", 0.8333, 0.0, 0.4657], ["C", 0.6667, 0.1667, 0.4657], ["C", 0.8333, 0.5, 0.4657], ["C", 0.0, 0.8333, 0.4657], ["C", 0.0, 0.3333, 0.4657], ["Si", 0.1667, 0.6667, 0.4253], ["Si", 0.3333, 0.0, 0.4253], ["Si", 0.1667, 0.1667, 0.4253], ["Si", 0.3333, 0.5, 0.4253], ["Si", 0.5, 0.8333, 0.4253], ["Si", 0.5, 0.3333, 0.4253], ["Si", 0.6667, 0.6667, 0.4253], ["Si", 0.8333, 0.0, 0.4253], ["Si", 0.6667, 0.1667, 0.4253], ["Si", 0.8333, 0.5, 0.4253], ["Si", 0.0, 0.8333, 0.4253], ["Si", 0.0, 0.3333, 0.4253], ["C", 1.0, 0.5, 0.4119], ["C", 0.1667, 0.8333, 0.4119], ["C", 0.0, 0.0, 0.4119], ["C", 0.1667, 0.3333, 0.4119], ["C", 0.3333, 0.6667, 0.4119], ["C", 0.3333, 0.1667, 0.4119], ["C", 0.5, 0.5, 0.4119], ["C", 0.6667, 0.8333, 0.4119], ["C", 0.5, 1.0, 0.4119], ["C", 0.6667, 0.3333, 0.4119], ["C", 0.8333, 0.6667, 0.4119], ["C", 0.8333, 0.1667, 0.4119], ["Si", 1.0, 0.5, 0.3713], ["Si", 0.1667, 0.8333, 0.3713], ["Si", 0.0, 0.0, 0.3713], ["Si", 0.1667, 0.3333, 0.3713], ["Si", 0.3333, 0.6667, 0.3713], ["Si", 0.3333, 0.1667, 0.3713], ["Si", 0.5, 0.5, 0.3713], ["Si", 0.6667, 0.8333, 0.3713], ["Si", 0.5, 1.0, 0.3713], ["Si", 0.6667, 0.3333, 0.3713], ["Si", 0.8333, 0.6667, 0.3713], ["Si", 0.8333, 0.1667, 0.3713], ["C", 0.1667, 0.6667, 0.3578], ["C", 0.3333, 0.0, 0.3578], ["C", 0.1667, 0.1667, 0.3578], ["C", 0.3333, 0.5, 0.3578], ["C", 0.5, 0.8333, 0.3578], ["C", 0.5, 0.3333, 0.3578], ["C", 0.6667, 0.6667, 0.3578], ["C", 0.8333, 0.0, 0.3578], ["C", 0.6667, 0.1667, 0.3578], ["C", 0.8333, 0.5, 0.3578], ["C", 0.0, 0.8333, 0.3578], ["C", 0.0, 0.3333, 0.3578], ["H", 0.1667, 0.6667, 0.3349], ["H", 0.3333, 0.0, 0.3349], ["H", 0.1667, 0.1667, 0.3349], ["H", 0.3333, 0.5, 0.3349], ["H", 0.5, 0.8333, 0.3349], ["H", 0.5, 0.3333, 0.3349], ["H", 0.6667, 0.6667, 0.3349], ["H", 0.8333, 0.0, 0.3349], ["H", 0.6667, 0.1667, 0.3349], ["H", 0.8333, 0.5, 0.3349], ["H", 0.0, 0.8333, 0.3349], ["H", 0.0, 0.3333, 0.3349], ["Si", 0.0025, 0.5029, 0.9996], ["Si", 0.1701, 0.8368, 0.9999], ["Si", 0.0068, 0.0044, 0.9997], ["Si", 0.1741, 0.3419, 0.9995], ["Si", 0.337, 0.6703, 0.0022], ["Si", 0.3381, 0.1743, 1.0], ["Si", 0.5029, 0.5037, 0.0017], ["Si", 0.6686, 0.8364, 0.0002], ["Si", 0.5036, 0.0078, 0.0002], ["Si", 0.6676, 0.3363, 0.9999], ["Si", 0.843, 0.6709, 0.9981], ["Si", 0.8316, 0.1666, 0.9987], ["C", 0.1685, 0.6694, 0.0138], ["C", 0.3354, 0.005, 0.013], ["C", 0.1712, 0.1732, 0.0131], ["C", 0.3369, 0.5039, 0.0155], ["C", 0.5033, 0.8393, 0.0139], ["C", 0.5029, 0.337, 0.0141], ["C", 0.6734, 0.6708, 0.0123], ["C", 0.837, 0.0026, 0.0127], ["C", 0.6698, 0.1716, 0.0138], ["C", 0.8354, 0.502, 0.0129], ["C", 0.004, 0.8369, 0.0136], ["C", 0.0017, 0.3345, 0.0117], ["Si", 0.1665, 0.667, 0.054], ["Si", 0.3335, 0.0008, 0.0537], ["Si", 0.1675, 0.168, 0.0537], ["Si", 0.3335, 0.5001, 0.0548], ["Si", 0.5007, 0.8346, 0.0541], ["Si", 0.5002, 0.3336, 0.0542], ["Si", 0.6685, 0.6677, 0.0535], ["Si", 0.834, 0.0005, 0.0535], ["Si", 0.6674, 0.1677, 0.0539], ["Si", 0.8336, 0.5004, 0.0535], ["Si", 0.0004, 0.8337, 0.0537], ["Si", 0.0, 0.3333, 0.0532], ["C", 0.1667, 0.5, 0.0673], ["C", 0.3333, 0.8333, 0.0673], ["C", 0.1667, 1.0, 0.0673], ["C", 0.3333, 0.3333, 0.0673], ["C", 0.5, 0.6667, 0.0673], ["C", 0.5, 0.1667, 0.0673], ["C", 0.6667, 0.5, 0.0673], ["C", 0.8333, 0.8333, 0.0673], ["C", 0.6667, 1.0, 0.0673], ["C", 0.8333, 0.3333, 0.0673], ["C", 0.0, 0.6667, 0.0673], ["C", 0.0, 0.1667, 0.0673], ["Si", 0.1667, 0.5, 0.1079], ["Si", 0.3333, 0.8333, 0.1079], ["Si", 0.1667, 1.0, 0.1079], ["Si", 0.3333, 0.3333, 0.1079], ["Si", 0.5, 0.6667, 0.1079], ["Si", 0.5, 0.1667, 0.1079], ["Si", 0.6667, 0.5, 0.1079], ["Si", 0.8333, 0.8333, 0.1079], ["Si", 0.6667, 1.0, 0.1079], ["Si", 0.8333, 0.3333, 0.1079], ["Si", 0.0, 0.6667, 0.1079], ["Si", 0.0, 0.1667, 0.1079], ["C", 0.1667, 0.6667, 0.1214], ["C", 0.3333, 0.0, 0.1214], ["C", 0.1667, 0.1667, 0.1214], ["C", 0.3333, 0.5, 0.1214], ["C", 0.5, 0.8333, 0.1214], ["C", 0.5, 0.3333, 0.1214], ["C", 0.6667, 0.6667, 0.1214], ["C", 0.8333, 0.0, 0.1214], ["C", 0.6667, 0.1667, 0.1214], ["C", 0.8333, 0.5, 0.1214], ["C", 0.0, 0.8333, 0.1214], ["C", 0.0, 0.3333, 0.1214], ["Si", 0.1667, 0.6667, 0.1618], ["Si", 0.3333, 0.0, 0.1618], ["Si", 0.1667, 0.1667, 0.1618], ["Si", 0.3333, 0.5, 0.1618], ["Si", 0.5, 0.8333, 0.1618], ["Si", 0.5, 0.3333, 0.1618], ["Si", 0.6667, 0.6667, 0.1618], ["Si", 0.8333, 0.0, 0.1618], ["Si", 0.6667, 0.1667, 0.1618], ["Si", 0.8333, 0.5, 0.1618], ["Si", 0.0, 0.8333, 0.1618], ["Si", 0.0, 0.3333, 0.1618], ["C", 1.0, 0.5, 0.1752], ["C", 0.1667, 0.8333, 0.1752], ["C", 0.0, 0.0, 0.1752], ["C", 0.1667, 0.3333, 0.1752], ["C", 0.3333, 0.6667, 0.1752], ["C", 0.3333, 0.1667, 0.1752], ["C", 0.5, 0.5, 0.1752], ["C", 0.6667, 0.8333, 0.1752], ["C", 0.5, 1.0, 0.1752], ["C", 0.6667, 0.3333, 0.1752], ["C", 0.8333, 0.6667, 0.1752], ["C", 0.8333, 0.1667, 0.1752], ["Si", 1.0, 0.5, 0.2158], ["Si", 0.1667, 0.8333, 0.2158], ["Si", 0.0, 0.0, 0.2158], ["Si", 0.1667, 0.3333, 0.2158], ["Si", 0.3333, 0.6667, 0.2158], ["Si", 0.3333, 0.1667, 0.2158], ["Si", 0.5, 0.5, 0.2158], ["Si", 0.6667, 0.8333, 0.2158], ["Si", 0.5, 1.0, 0.2158], ["Si", 0.6667, 0.3333, 0.2158], ["Si", 0.8333, 0.6667, 0.2158], ["Si", 0.8333, 0.1667, 0.2158], ["C", 0.1667, 0.6667, 0.2293], ["C", 0.3333, 0.0, 0.2293], ["C", 0.1667, 0.1667, 0.2293], ["C", 0.3333, 0.5, 0.2293], ["C", 0.5, 0.8333, 0.2293], ["C", 0.5, 0.3333, 0.2293], ["C", 0.6667, 0.6667, 0.2293], ["C", 0.8333, 0.0, 0.2293], ["C", 0.6667, 0.1667, 0.2293], ["C", 0.8333, 0.5, 0.2293], ["C", 0.0, 0.8333, 0.2293], ["C", 0.0, 0.3333, 0.2293], ["H", 0.1667, 0.6667, 0.2522], ["H", 0.3333, 0.0, 0.2522], ["H", 0.1667, 0.1667, 0.2522], ["H", 0.3333, 0.5, 0.2522], ["H", 0.5, 0.8333, 0.2522], ["H", 0.5, 0.3333, 0.2522], ["H", 0.6667, 0.6667, 0.2522], ["H", 0.8333, 0.0, 0.2522], ["H", 0.6667, 0.1667, 0.2522], ["H", 0.8333, 0.5, 0.2522], ["H", 0.0, 0.8333, 0.2522], ["H", 0.0, 0.3333, 0.2522], ["O", 0.8312, 0.1723, 0.6203], ["O", 0.7437, 0.7068, 0.8839], ["O", 0.1559, 0.0803, 0.7188], ["O", 0.3782, 0.9995, 0.7097], ["O", 0.4753, 0.8718, 0.919], ["O", 0.8468, 0.5029, 0.8263], ["O", 0.6315, 0.5878, 0.7259], ["Ta", 0.5195, 0.2603, 0.932], ["O", 0.3778, 0.2636, 0.6774], ["Ta", 0.3524, 0.1562, 0.7113], ["O", 0.0271, 0.4776, 0.7654], ["O", 0.873, 0.6732, 0.9638], ["Ta", 0.5148, 0.5539, 0.8841], ["O", 0.039, 0.1908, 0.7681], ["O", 0.0077, 0.5176, 0.9646], ["O", 0.4492, 0.2882, 0.741], ["O", 0.2656, 0.7463, 0.6738], ["Ta", 0.7579, 0.9104, 0.8742], ["O", 0.7044, 0.0566, 0.8603], ["Ta", 0.3546, 0.124, 0.7981], ["O", 0.5239, 0.7186, 0.6964], ["O", 0.6879, 0.4123, 0.7772], ["O", 0.401, 0.841, 0.8076], ["Si", 0.3527, 0.5202, 0.9537], ["O", 0.6506, 0.2176, 0.91], ["Ta", 0.4173, 0.8305, 0.7032], ["O", 0.3432, 0.6564, 0.9676], ["O", 0.6169, 0.2663, 0.844], ["O", 0.6661, 0.8683, 0.6227], ["O", 0.8912, 0.9012, 0.7869], ["Ta", 0.6607, 0.4383, 0.7387], ["O", 0.9532, 0.955, 0.877], ["O", 0.8255, 0.0052, 0.6677], ["O", 0.7009, 0.636, 0.8048], ["O", 0.9056, 0.6032, 0.9065], ["O", 0.317, 0.7994, 0.8644], ["O", 0.9057, 0.3703, 0.8653], ["O", 0.2727, 0.4845, 0.6682], ["O", 0.1726, 0.33, 0.6198], ["O", 0.6459, 0.316, 0.7072], ["O", 0.8149, 0.7812, 0.6903], ["Si", 0.6437, 0.6662, 0.6945], ["O", 0.3462, 0.1863, 0.9643], ["O", 0.6472, 0.3336, 0.965], ["O", 0.1236, 0.5764, 0.8325], ["O", 0.2049, 0.3733, 0.9647], ["O", 0.3438, 0.5422, 0.8713], ["Si", 0.1387, 0.9763, 0.635], ["O", 0.0915, 0.1945, 0.6737], ["O", 0.1544, 0.1803, 0.9148], ["O", 0.4868, 0.504, 0.9668], ["O", 0.4939, 0.4925, 0.622], ["O", 0.4482, 0.3188, 0.8076], ["Ta", 0.9509, 0.7735, 0.8831], ["Ta", 0.9249, 0.2702, 0.7717], ["O", 0.6582, 0.8439, 0.9648], ["Ta", 0.7137, 0.2254, 0.8712], ["Ta", 0.5476, 0.9401, 0.7784], ["O", 0.4758, 0.081, 0.778], ["Ta", 0.349, 0.7112, 0.8954], ["O", 0.1304, 0.7497, 0.7888], ["O", 0.107, 0.9549, 0.6683], ["O", 0.1601, 0.8483, 0.6212], ["O", 0.7665, 0.218, 0.67], ["O", 0.5596, 0.7615, 0.8824], ["O", 0.5256, 0.4087, 0.9104], ["Si", 0.7392, 0.8023, 0.8031], ["O", 0.7712, 0.0065, 0.9108], ["O", 0.0325, 0.0154, 0.9653], ["O", 0.2782, 0.9954, 0.8282], ["O", 0.5051, 0.8854, 0.7408], ["O", 0.6221, 0.5441, 0.6696], ["O", 0.7348, 0.1053, 0.7791], ["O", 0.1682, 0.8319, 0.9648], ["O", 0.2834, 0.1391, 0.6242], ["O", 0.5148, 0.0215, 0.9654], ["O", 0.526, 0.0205, 0.6224], ["Ta", 0.6864, 0.0347, 0.6465], ["O", 0.0752, 0.8647, 0.9162], ["O", 0.8955, 0.998, 0.7264], ["O", 0.9334, 0.3152, 0.8121], ["O", 0.0237, 0.5194, 0.6229], ["O", 0.7493, 0.8659, 0.8345], ["Ta", 0.0651, 0.6645, 0.7519], ["O", 0.2011, 0.0759, 0.7745], ["Ta", 0.1758, 0.0579, 0.935], ["Ta", 0.2544, 0.3119, 0.6549], ["O", 0.8039, 0.1436, 0.9642], ["O", 0.8727, 0.2596, 0.7299], ["O", 0.0476, 0.7687, 0.8514], ["O", 0.7942, 0.653, 0.6228], ["O", 0.3961, 0.5668, 0.9211], ["Ta", 0.6512, 0.4503, 0.8181], ["O", 0.3125, 0.6576, 0.6215], ["O", 0.6141, 0.8072, 0.7852], ["O", 0.2234, 0.7191, 0.7297], ["O", 0.5657, 0.4883, 0.8518], ["O", 0.0091, 0.8133, 0.745], ["Ta", 0.0287, 0.6687, 0.9395], ["O", 0.0055, 0.9882, 0.6203], ["O", 0.1787, 0.6575, 0.917], ["O", 0.0143, 0.4858, 0.6805], ["O", 0.6559, 0.3737, 0.6248], ["Si", 0.6477, 0.5168, 0.6366], ["Ta", 0.6482, 0.983, 0.9418], ["Ta", 0.0159, 0.989, 0.7558], ["O", 0.5487, 0.9597, 0.6774], ["Ta", 0.8409, 0.3482, 0.6993], ["O", 0.3621, 0.0964, 0.9171], ["Ta", 0.1725, 0.5783, 0.653], ["Ta", 0.2213, 0.7842, 0.8271], ["O", 0.8692, 0.5254, 0.7289], ["Ta", 0.9562, 0.983, 0.689], ["Si", 0.9603, 0.4461, 0.833]]}, "structure_after_r2scan": {"lattice_angstrom": [[9.228, 5.328, 0.0], [-9.228, 5.328, 0.0], [0.0, 0.0, 46.677]], "sites_fractional": [["Si", 0.0004, 0.4996, 0.5883], ["Si", 0.163, 0.829, 0.5855], ["Si", 0.9933, 0.9945, 0.5854], ["Si", 0.163, 0.3301, 0.5866], ["Si", 0.3291, 0.6635, 0.5874], ["Si", 0.3227, 0.1594, 0.5875], ["Si", 0.4936, 0.4968, 0.5862], ["Si", 0.6627, 0.8344, 0.5879], ["Si", 0.501, 0.0004, 0.588], ["Si", 0.663, 0.3343, 0.5887], ["Si", 0.8256, 0.6624, 0.5875], ["Si", 0.8319, 0.1662, 0.5866], ["C", 0.1643, 0.6648, 0.5734], ["C", 0.3318, 0.9987, 0.5744], ["C", 0.1616, 0.1633, 0.5732], ["C", 0.3296, 0.4974, 0.5735], ["C", 0.4956, 0.8314, 0.5741], ["C", 0.4928, 0.3276, 0.5746], ["C", 0.6615, 0.6656, 0.574], ["C", 0.83, 0.9981, 0.5732], ["C", 0.665, 0.1692, 0.5742], ["C", 0.8315, 0.4983, 0.5748], ["C", 0.994, 0.8274, 0.5732], ["C", 0.9986, 0.3331, 0.5739], ["Si", 0.1662, 0.6662, 0.5332], ["Si", 0.3338, 0.0003, 0.5334], ["Si", 0.166, 0.1664, 0.5329], ["Si", 0.3329, 0.4998, 0.5331], ["Si", 0.4991, 0.8328, 0.5336], ["Si", 0.4983, 0.3313, 0.5335], ["Si", 0.6658, 0.667, 0.5334], ["Si", 0.8326, 0.9994, 0.5331], ["Si", 0.6664, 0.1677, 0.5336], ["Si", 0.8334, 0.4994, 0.5338], ["Si", 0.9981, 0.8313, 0.5329], ["Si", 0.9997, 0.3334, 0.5334], ["C", 0.1667, 0.5, 0.5198], ["C", 0.3333, 0.8333, 0.5198], ["C", 0.1667, 1.0, 0.5198], ["C", 0.3333, 0.3333, 0.5198], ["C", 0.5, 0.6667, 0.5198], ["C", 0.5, 0.1667, 0.5198], ["C", 0.6667, 0.5, 0.5198], ["C", 0.8333, 0.8333, 0.5198], ["C", 0.6667, 1.0, 0.5198], ["C", 0.8333, 0.3333, 0.5198], ["C", 0.0, 0.6667, 0.5198], ["C", 0.0, 0.1667, 0.5198], ["Si", 0.1667, 0.5, 0.4792], ["Si", 0.3333, 0.8333, 0.4792], ["Si", 0.1667, 1.0, 0.4792], ["Si", 0.3333, 0.3333, 0.4792], ["Si", 0.5, 0.6667, 0.4792], ["Si", 0.5, 0.1667, 0.4792], ["Si", 0.6667, 0.5, 0.4792], ["Si", 0.8333, 0.8333, 0.4792], ["Si", 0.6667, 1.0, 0.4792], ["Si", 0.8333, 0.3333, 0.4792], ["Si", 0.0, 0.6667, 0.4792], ["Si", 0.0, 0.1667, 0.4792], ["C", 0.1667, 0.6667, 0.4657], ["C", 0.3333, 0.0, 0.4657], ["C", 0.1667, 0.1667, 0.4657], ["C", 0.3333, 0.5, 0.4657], ["C", 0.5, 0.8333, 0.4657], ["C", 0.5, 0.3333, 0.4657], ["C", 0.6667, 0.6667, 0.4657], ["C", 0.8333, 0.0, 0.4657], ["C", 0.6667, 0.1667, 0.4657], ["C", 0.8333, 0.5, 0.4657], ["C", 0.0, 0.8333, 0.4657], ["C", 0.0, 0.3333, 0.4657], ["Si", 0.1667, 0.6667, 0.4253], ["Si", 0.3333, 0.0, 0.4253], ["Si", 0.1667, 0.1667, 0.4253], ["Si", 0.3333, 0.5, 0.4253], ["Si", 0.5, 0.8333, 0.4253], ["Si", 0.5, 0.3333, 0.4253], ["Si", 0.6667, 0.6667, 0.4253], ["Si", 0.8333, 0.0, 0.4253], ["Si", 0.6667, 0.1667, 0.4253], ["Si", 0.8333, 0.5, 0.4253], ["Si", 0.0, 0.8333, 0.4253], ["Si", 0.0, 0.3333, 0.4253], ["C", 1.0, 0.5, 0.4119], ["C", 0.1667, 0.8333, 0.4119], ["C", 0.0, 0.0, 0.4119], ["C", 0.1667, 0.3333, 0.4119], ["C", 0.3333, 0.6667, 0.4119], ["C", 0.3333, 0.1667, 0.4119], ["C", 0.5, 0.5, 0.4119], ["C", 0.6667, 0.8333, 0.4119], ["C", 0.5, 1.0, 0.4119], ["C", 0.6667, 0.3333, 0.4119], ["C", 0.8333, 0.6667, 0.4119], ["C", 0.8333, 0.1667, 0.4119], ["Si", 1.0, 0.5, 0.3713], ["Si", 0.1667, 0.8333, 0.3713], ["Si", 0.0, 0.0, 0.3713], ["Si", 0.1667, 0.3333, 0.3713], ["Si", 0.3333, 0.6667, 0.3713], ["Si", 0.3333, 0.1667, 0.3713], ["Si", 0.5, 0.5, 0.3713], ["Si", 0.6667, 0.8333, 0.3713], ["Si", 0.5, 1.0, 0.3713], ["Si", 0.6667, 0.3333, 0.3713], ["Si", 0.8333, 0.6667, 0.3713], ["Si", 0.8333, 0.1667, 0.3713], ["C", 0.1667, 0.6667, 0.3578], ["C", 0.3333, 0.0, 0.3578], ["C", 0.1667, 0.1667, 0.3578], ["C", 0.3333, 0.5, 0.3578], ["C", 0.5, 0.8333, 0.3578], ["C", 0.5, 0.3333, 0.3578], ["C", 0.6667, 0.6667, 0.3578], ["C", 0.8333, 0.0, 0.3578], ["C", 0.6667, 0.1667, 0.3578], ["C", 0.8333, 0.5, 0.3578], ["C", 0.0, 0.8333, 0.3578], ["C", 0.0, 0.3333, 0.3578], ["H", 0.1667, 0.6667, 0.3349], ["H", 0.3333, 0.0, 0.3349], ["H", 0.1667, 0.1667, 0.3349], ["H", 0.3333, 0.5, 0.3349], ["H", 0.5, 0.8333, 0.3349], ["H", 0.5, 0.3333, 0.3349], ["H", 0.6667, 0.6667, 0.3349], ["H", 0.8333, 0.0, 0.3349], ["H", 0.6667, 0.1667, 0.3349], ["H", 0.8333, 0.5, 0.3349], ["H", 0.0, 0.8333, 0.3349], ["H", 0.0, 0.3333, 0.3349], ["Si", 0.0027, 0.5005, 0.0001], ["Si", 0.17, 0.8344, 0.9999], ["Si", 0.0064, 0.0018, 0.9997], ["Si", 0.1721, 0.3372, 0.0004], ["Si", 0.3363, 0.6669, 0.0016], ["Si", 0.3372, 0.1715, 0.0002], ["Si", 0.5024, 0.5018, 0.0015], ["Si", 0.669, 0.8369, 0.999], ["Si", 0.5039, 0.0062, 0.9998], ["Si", 0.6675, 0.3347, 0.0004], ["Si", 0.843, 0.6686, 0.9981], ["Si", 0.8327, 0.1658, 0.9989], ["C", 0.1693, 0.6677, 0.0136], ["C", 0.3358, 0.0029, 0.0128], ["C", 0.1703, 0.1699, 0.0133], ["C", 0.3364, 0.5017, 0.0154], ["C", 0.5027, 0.8372, 0.0129], ["C", 0.5023, 0.3355, 0.014], ["C", 0.6731, 0.6703, 0.0114], ["C", 0.8371, 0.0011, 0.0124], ["C", 0.6699, 0.1696, 0.0137], ["C", 0.8356, 0.5004, 0.0131], ["C", 0.0037, 0.8348, 0.0134], ["C", 0.0014, 0.3326, 0.0121], ["Si", 0.1668, 0.6668, 0.054], ["Si", 0.3336, 0.0003, 0.0537], ["Si", 0.1674, 0.1673, 0.0538], ["Si", 0.3335, 0.4998, 0.0547], ["Si", 0.5006, 0.8343, 0.0537], ["Si", 0.5, 0.3334, 0.0542], ["Si", 0.6685, 0.6678, 0.0532], ["Si", 0.8339, 1.0, 0.0533], ["Si", 0.6674, 0.1672, 0.0539], ["Si", 0.8336, 0.5001, 0.0536], ["Si", 0.0003, 0.8332, 0.0537], ["Si", 0.9998, 0.3328, 0.0534], ["C", 0.1667, 0.5, 0.0673], ["C", 0.3333, 0.8333, 0.0673], ["C", 0.1667, 1.0, 0.0673], ["C", 0.3333, 0.3333, 0.0673], ["C", 0.5, 0.6667, 0.0673], ["C", 0.5, 0.1667, 0.0673], ["C", 0.6667, 0.5, 0.0673], ["C", 0.8333, 0.8333, 0.0673], ["C", 0.6667, 1.0, 0.0673], ["C", 0.8333, 0.3333, 0.0673], ["C", 0.0, 0.6667, 0.0673], ["C", 0.0, 0.1667, 0.0673], ["Si", 0.1667, 0.5, 0.1079], ["Si", 0.3333, 0.8333, 0.1079], ["Si", 0.1667, 1.0, 0.1079], ["Si", 0.3333, 0.3333, 0.1079], ["Si", 0.5, 0.6667, 0.1079], ["Si", 0.5, 0.1667, 0.1079], ["Si", 0.6667, 0.5, 0.1079], ["Si", 0.8333, 0.8333, 0.1079], ["Si", 0.6667, 1.0, 0.1079], ["Si", 0.8333, 0.3333, 0.1079], ["Si", 0.0, 0.6667, 0.1079], ["Si", 0.0, 0.1667, 0.1079], ["C", 0.1667, 0.6667, 0.1214], ["C", 0.3333, 0.0, 0.1214], ["C", 0.1667, 0.1667, 0.1214], ["C", 0.3333, 0.5, 0.1214], ["C", 0.5, 0.8333, 0.1214], ["C", 0.5, 0.3333, 0.1214], ["C", 0.6667, 0.6667, 0.1214], ["C", 0.8333, 0.0, 0.1214], ["C", 0.6667, 0.1667, 0.1214], ["C", 0.8333, 0.5, 0.1214], ["C", 0.0, 0.8333, 0.1214], ["C", 0.0, 0.3333, 0.1214], ["Si", 0.1667, 0.6667, 0.1618], ["Si", 0.3333, 0.0, 0.1618], ["Si", 0.1667, 0.1667, 0.1618], ["Si", 0.3333, 0.5, 0.1618], ["Si", 0.5, 0.8333, 0.1618], ["Si", 0.5, 0.3333, 0.1618], ["Si", 0.6667, 0.6667, 0.1618], ["Si", 0.8333, 0.0, 0.1618], ["Si", 0.6667, 0.1667, 0.1618], ["Si", 0.8333, 0.5, 0.1618], ["Si", 0.0, 0.8333, 0.1618], ["Si", 0.0, 0.3333, 0.1618], ["C", 1.0, 0.5, 0.1752], ["C", 0.1667, 0.8333, 0.1752], ["C", 0.0, 0.0, 0.1752], ["C", 0.1667, 0.3333, 0.1752], ["C", 0.3333, 0.6667, 0.1752], ["C", 0.3333, 0.1667, 0.1752], ["C", 0.5, 0.5, 0.1752], ["C", 0.6667, 0.8333, 0.1752], ["C", 0.5, 1.0, 0.1752], ["C", 0.6667, 0.3333, 0.1752], ["C", 0.8333, 0.6667, 0.1752], ["C", 0.8333, 0.1667, 0.1752], ["Si", 1.0, 0.5, 0.2158], ["Si", 0.1667, 0.8333, 0.2158], ["Si", 0.0, 0.0, 0.2158], ["Si", 0.1667, 0.3333, 0.2158], ["Si", 0.3333, 0.6667, 0.2158], ["Si", 0.3333, 0.1667, 0.2158], ["Si", 0.5, 0.5, 0.2158], ["Si", 0.6667, 0.8333, 0.2158], ["Si", 0.5, 1.0, 0.2158], ["Si", 0.6667, 0.3333, 0.2158], ["Si", 0.8333, 0.6667, 0.2158], ["Si", 0.8333, 0.1667, 0.2158], ["C", 0.1667, 0.6667, 0.2293], ["C", 0.3333, 0.0, 0.2293], ["C", 0.1667, 0.1667, 0.2293], ["C", 0.3333, 0.5, 0.2293], ["C", 0.5, 0.8333, 0.2293], ["C", 0.5, 0.3333, 0.2293], ["C", 0.6667, 0.6667, 0.2293], ["C", 0.8333, 0.0, 0.2293], ["C", 0.6667, 0.1667, 0.2293], ["C", 0.8333, 0.5, 0.2293], ["C", 0.0, 0.8333, 0.2293], ["C", 0.0, 0.3333, 0.2293], ["H", 0.1667, 0.6667, 0.2522], ["H", 0.3333, 0.0, 0.2522], ["H", 0.1667, 0.1667, 0.2522], ["H", 0.3333, 0.5, 0.2522], ["H", 0.5, 0.8333, 0.2522], ["H", 0.5, 0.3333, 0.2522], ["H", 0.6667, 0.6667, 0.2522], ["H", 0.8333, 0.0, 0.2522], ["H", 0.6667, 0.1667, 0.2522], ["H", 0.8333, 0.5, 0.2522], ["H", 0.0, 0.8333, 0.2522], ["H", 0.0, 0.3333, 0.2522], ["O", 0.8274, 0.1578, 0.621], ["O", 0.7473, 0.6739, 0.8788], ["O", 0.1528, 0.0408, 0.7193], ["O", 0.3727, 0.9598, 0.7101], ["O", 0.4772, 0.8669, 0.9188], ["O", 0.8486, 0.4507, 0.8277], ["O", 0.6329, 0.5504, 0.7262], ["Ta", 0.5162, 0.2335, 0.9341], ["O", 0.3697, 0.2297, 0.6796], ["Ta", 0.3506, 0.1197, 0.7128], ["O", 0.0231, 0.4284, 0.7647], ["O", 0.8746, 0.6682, 0.9636], ["Ta", 0.5246, 0.5294, 0.8853], ["O", 0.045, 0.1464, 0.7685], ["O", 0.0089, 0.5111, 0.9649], ["O", 0.4414, 0.2483, 0.7439], ["O", 0.2501, 0.6987, 0.6752], ["Ta", 0.7497, 0.8818, 0.8727], ["O", 0.6852, 0.0098, 0.855], ["Ta", 0.3598, 0.0775, 0.7974], ["O", 0.5169, 0.6791, 0.6978], ["O", 0.6873, 0.3751, 0.779], ["O", 0.3978, 0.7849, 0.8064], ["Si", 0.3434, 0.5049, 0.9539], ["O", 0.6481, 0.1809, 0.9148], ["Ta", 0.4092, 0.7897, 0.7032], ["O", 0.34, 0.6461, 0.9668], ["O", 0.6291, 0.2355, 0.8514], ["O", 0.6654, 0.8551, 0.6224], ["O", 0.894, 0.8568, 0.789], ["Ta", 0.6528, 0.3967, 0.7409], ["O", 0.9438, 0.9308, 0.8763], ["O", 0.8194, 0.9858, 0.6696], ["O", 0.7082, 0.5926, 0.8085], ["O", 0.91, 0.5881, 0.9068], ["O", 0.3282, 0.7663, 0.864], ["O", 0.9097, 0.3132, 0.8663], ["O", 0.2818, 0.4597, 0.6694], ["O", 0.17, 0.328, 0.6219], ["O", 0.6356, 0.2668, 0.7113], ["O", 0.8083, 0.752, 0.6896], ["Si", 0.6397, 0.6312, 0.6955], ["O", 0.3436, 0.1773, 0.9643], ["O", 0.6478, 0.3294, 0.9656], ["O", 0.1228, 0.5307, 0.835], ["O", 0.1978, 0.3604, 0.9654], ["O", 0.3734, 0.5383, 0.8694], ["Si", 0.1332, 0.9632, 0.6348], ["O", 0.0892, 0.1707, 0.6746], ["O", 0.1478, 0.1607, 0.9135], ["O", 0.4835, 0.4992, 0.9666], ["O", 0.4984, 0.4865, 0.6219], ["O", 0.4552, 0.2672, 0.8105], ["Ta", 0.9532, 0.7511, 0.8819], ["Ta", 0.9261, 0.2201, 0.7719], ["O", 0.6616, 0.8541, 0.9634], ["Ta", 0.7198, 0.1727, 0.8756], ["Ta", 0.55, 0.8874, 0.7782], ["O", 0.4875, 0.037, 0.7796], ["Ta", 0.3572, 0.6955, 0.8984], ["O", 0.1251, 0.6972, 0.7898], ["O", 0.097, 0.9307, 0.6678], ["O", 0.16, 0.841, 0.6207], ["O", 0.7416, 0.1849, 0.6713], ["O", 0.5798, 0.74, 0.8928], ["O", 0.5233, 0.3833, 0.9126], ["Si", 0.7376, 0.754, 0.8037], ["O", 0.7674, 0.0245, 0.9052], ["O", 0.0303, 0.0087, 0.9652], ["O", 0.2871, 0.949, 0.827], ["O", 0.505, 0.8467, 0.7405], ["O", 0.6195, 0.5139, 0.6698], ["O", 0.7399, 0.0524, 0.7792], ["O", 0.169, 0.829, 0.9646], ["O", 0.279, 0.1307, 0.6247], ["O", 0.5171, 0.0251, 0.9645], ["O", 0.524, 0.0114, 0.6225], ["Ta", 0.6792, 0.0157, 0.6466], ["O", 0.0672, 0.8508, 0.9159], ["O", 0.8917, 0.9531, 0.7281], ["O", 0.9429, 0.2709, 0.812], ["O", 0.0205, 0.5075, 0.6231], ["O", 0.7297, 0.8206, 0.834], ["Ta", 0.0616, 0.6162, 0.7529], ["O", 0.2042, 0.0217, 0.7734], ["Ta", 0.1713, 0.0438, 0.935], ["Ta", 0.2532, 0.2845, 0.6561], ["O", 0.8089, 0.1464, 0.9639], ["O", 0.8724, 0.2125, 0.7295], ["O", 0.0554, 0.739, 0.8517], ["O", 0.7939, 0.6431, 0.6227], ["O", 0.3704, 0.5312, 0.9203], ["Ta", 0.6526, 0.4039, 0.8221], ["O", 0.3112, 0.6435, 0.622], ["O", 0.6162, 0.752, 0.783], ["O", 0.2216, 0.6748, 0.7309], ["O", 0.5635, 0.444, 0.8542], ["O", 0.0028, 0.7637, 0.7457], ["Ta", 0.029, 0.6613, 0.9402], ["O", 0.0032, 0.9801, 0.6203], ["O", 0.1853, 0.6547, 0.9175], ["O", 0.0077, 0.4317, 0.6796], ["O", 0.6558, 0.3617, 0.624], ["Si", 0.649, 0.5038, 0.6362], ["Ta", 0.6557, 0.9972, 0.9401], ["Ta", 0.0145, 0.9406, 0.7567], ["O", 0.5324, 0.911, 0.6756], ["Ta", 0.8378, 0.3108, 0.7012], ["O", 0.3556, 0.075, 0.918], ["Ta", 0.1676, 0.5383, 0.652], ["Ta", 0.2241, 0.7369, 0.8277], ["O", 0.8633, 0.4788, 0.7289], ["Ta", 0.9471, 0.954, 0.6895], ["Si", 0.9617, 0.3938, 0.8346]]}, "definitions": "The barrier for holes is the channel's valence edge less the insulator's, and that for electrons is the insulator's conduction edge less the channel's. By our own rule, the glass's valence edge passes over one filled level for every 20 anions, which in oxides usually puts it 0.2 to 0.7 eV under the highest, and with nitrogen can put it further. Its conduction edge passes over up to as many empty levels that are spread over fewer than ten atoms.", "run_times": ["r²SCAN and HSE06 on the channel's crystal (8 atoms): 8 s on 16 vCPUs (Intel Xeon).", "melt, quench and vibrations of the glass with PET-MAD, 6 runs (102 atoms): 1,055 to 2,287 s each on 4 vCPUs (AMD EPYC, Intel Xeon).", "r²SCAN relaxation of the glass in the DFT code, 6 runs (102 atoms): 179 to 364 s each on 16 vCPUs (AMD EPYC, Intel Xeon).", "levels of the glass in the DFT code, once with HSE06 and twice with dielectric-dependent PBE0, 6 runs (102 atoms): 189 to 661 s each on 16 vCPUs (AMD EPYC, Intel Xeon).", "melt and quench of the insulator on the channel with PET-MAD, 10 runs (282 atoms): 726 to 1,433 s each on 16 vCPUs (AMD EPYC, Intel Xeon).", "r²SCAN relaxation of the stack in the DFT code, 10 runs (378 atoms): 248 to 568 s each on 16 vCPUs (AMD EPYC, Intel Xeon)."]}